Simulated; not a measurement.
{"formula": "Ca4PtAu", "space_group": "C2/c", "property": "electric field gradients and quadrupole couplings", "method": {"name": "r²SCAN", "program": "dft", "known_error": "These runs use's own PAW data, which differ from the ground state's."}, "notes": ["The gradients are for atoms at rest. Vzz is the tensor's principal value of largest size. A coupling is the size of eQVzz/h, for the isotope's tabulated quadrupole moment Q (Stone, IAEA, INDC(NDS)-0833, 2021). A site's number counts its element's sites in the structure's order.", "Spin–orbit coupling is left out, which can move the gradients at and beside Pt and Au. In our tests it moved some heavy elements' by next to nothing, and Bi's in Bi₂Se₃ by over half.", "We haven't compared a gradient at Pt with measurement, so the known error doesn't cover it."], "caution": "Some of these results are doubtful; see the notes after them.", "values": {"sites": {"Ca1": {"Vzz_1e21_V_per_m2": -1.59, "asymmetry": 0.34, "isotope": "43Ca", "quadrupole_coupling_size_MHz": 1.56, "highest_NQR_line_MHz": 0.331}, "Ca2": {"Vzz_1e21_V_per_m2": 2.5, "asymmetry": 0.98, "isotope": "43Ca", "quadrupole_coupling_size_MHz": 2.47, "highest_NQR_line_MHz": 0.475}, "Pt": {"Vzz_1e21_V_per_m2": -13.0, "asymmetry": 0.56}, "Au": {"Vzz_1e21_V_per_m2": 7.29, "asymmetry": 0.0, "Vzz_axis": "at 33° to its shortest bond (to Ca)", "isotope": "197Au", "quadrupole_coupling_size_MHz": 96.4, "highest_NQR_line_MHz": 48.2}}}, "structure": {"cell": {"a": 9.357, "b": 13.483, "c": 6.689, "beta": 124.38}, "sites": [["Ca", "8f", 0.1214, 0.1754, 0.0903], ["Ca", "8f", 0.2026, 0.4415, 0.2667], ["Pt", "4e", 0, 0.0043, 0.25], ["Au", "4e", 0, 0.6357, 0.25]], "relaxed_in": "r²SCAN", "starting_structure": "a calculated one from the Alexandria database"}, "ground_state": {"method": "r²SCAN", "program": "dft", "energy_above_hull_meV_per_atom": 32, "magnetic_order": "none"}, "notes_on_the_results": {"notes": ["By Löwdin's projections in the DFT code, Au's d orbitals hold 9.69 electrons, and dxy + dx²−y² − (dxz + dyz)/2 − dz² is +0.01, with z along the axis of Vzz. These counts move charge from anions to cations, so they compare only between sites with like neighbours, and to about 0.03 electron. A positive imbalance makes Vzz more positive, but uneven p orbitals, which aren't counted, often outweigh it.", "The gradient at Pt is what is left of large parts that cancel.", "The gradient at Au is less sure than the known error says. Those of linear gold(I) were 11 to 38% too small, and those of square-planar gold(III) up to 1.9 mm/s off, most of all where the measured one is near zero.", "At Ca1, Ca2 and Pt, a coarser mesh of k-points may change the gradient by up to a quarter, or by 0.04 × 10²¹ V/m² where it is small.", "Where the asymmetry is near 1, Vzz's sign and axis say little."]}, "run_times": {"this_property": ["r²SCAN single point with electric field gradients (12 atoms, 588 k-points): 2.6 min on 4 vCPUs (Intel Xeon).", "r²SCAN single point with electric field gradients on a coarser k-mesh as a check (12 atoms, 288 k-points): 70 s on 4 vCPUs (Intel Xeon).", "r²SCAN single point (12 atoms, 288 k-points): 22 s on 16 vCPUs (AMD EPYC).", "Together these used 21 vCPU-minutes."]}}